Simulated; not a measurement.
{"formula": "Sr2NiIr3Ga4", "space_group": "P-4m2", "property": "electric field gradients and quadrupole couplings", "method": {"name": "r²SCAN", "program": "our DFT code", "known_error": "These runs use's own PAW data, which differ from the ground state's."}, "notes": ["The gradients are for atoms at rest. Vzz is the tensor's principal value of largest size. A coupling is the size of eQVzz/h, for the isotope's tabulated quadrupole moment Q (Stone, IAEA, INDC(NDS)-0833, 2021). A site's number counts its element's sites in the structure's order.", "Spin–orbit coupling is left out, which can move the gradients at and beside Ir. In our tests it moved some heavy elements' by next to nothing, and Bi's in Bi₂Se₃ by over half."], "caution": "Some of these results are doubtful; see the notes after them.", "values": {"sites": {"Sr": {"Vzz_1e21_V_per_m2": -1.88, "asymmetry": 0.84, "isotope": "87Sr", "quadrupole_coupling_size_MHz": 13.9, "highest_NQR_line_MHz": 2.17}, "Ni": {"Vzz_1e21_V_per_m2": 0.37, "asymmetry": 0.0, "isotope": "61Ni", "quadrupole_coupling_size_MHz": 1.45, "highest_NQR_line_MHz": 0.727}, "Ir1": {"Vzz_1e21_V_per_m2": 14.6, "asymmetry": 0.0, "Vzz_axis": "along c", "isotope": "191Ir", "quadrupole_coupling_size_MHz": 287, "highest_NQR_line_MHz": 144}, "Ir2": {"Vzz_1e21_V_per_m2": -13.6, "asymmetry": 0.03, "Vzz_axis": "along c (towards a neighbouring Ga)", "isotope": "191Ir", "quadrupole_coupling_size_MHz": 268, "highest_NQR_line_MHz": 134}, "Ga1": {"Vzz_1e21_V_per_m2": -0.95, "asymmetry": 0.0, "isotope": "69Ga", "quadrupole_coupling_size_MHz": 3.95, "highest_NQR_line_MHz": 1.97}, "Ga2": {"Vzz_1e21_V_per_m2": -0.65, "asymmetry": 0.0, "isotope": "69Ga", "quadrupole_coupling_size_MHz": 2.69, "highest_NQR_line_MHz": 1.35}, "Ga3": {"Vzz_1e21_V_per_m2": 5.95, "asymmetry": 0.35, "isotope": "69Ga", "quadrupole_coupling_size_MHz": 24.6, "highest_NQR_line_MHz": 12.6}}}, "structure": {"cell": {"a": 4.255, "c": 10.319}, "sites": [["Sr", "2g", 0, 0.5, 0.2449], ["Ni", "1a", 0, 0, 0], ["Ir", "1b", 0.5, 0.5, 0], ["Ir", "2g", 0, 0.5, 0.6315], ["Ga", "1c", 0.5, 0.5, 0.5], ["Ga", "1d", 0, 0, 0.5], ["Ga", "2g", 0, 0.5, 0.8786]], "relaxed_in": "r²SCAN", "starting_structure": "a calculated one from the Alexandria database"}, "ground_state": {"method": "r²SCAN", "program": "our DFT code", "energy_above_hull_meV_per_atom": 39, "magnetic_order": "none"}, "notes_on_the_results": {"notes": ["By Löwdin's projections in our DFT code, Ir1's d orbitals hold 8.16 electrons, and dxy + dx²−y² − (dxz + dyz)/2 − dz² is −0.17, with z along the axis of Vzz; Ir2's d orbitals hold 8.22 electrons, and dxy + dx²−y² − (dxz + dyz)/2 − dz² is +0.05, with z along the axis of Vzz. These counts move charge from anions to cations, so they compare only between sites with like neighbours, and to about 0.03 electron. A positive imbalance makes Vzz more positive, but uneven p orbitals, which aren't counted, often outweigh it.", "The gradient at Ir1 and Ir2 is less sure than the known error says.", "The gradient at Ni is less sure than the known error says. In our repeats of gradients over 0.3 × 10²¹ V/m² that passed our other checks, our DFT code's and VASP's sizes differed by over a quarter at 17 of 48 sites of Ni, against 4% of the sites of most other elements.", "At Sr, Ni, Ga1, Ga2 and Ga3, a coarser mesh of k-points may change the gradient by up to a quarter, or by 0.04 × 10²¹ V/m² where it is small.", "Where the asymmetry is near 1, Vzz's sign and axis say little."]}, "run_times": {"this_property": ["Our DFT code, r²SCAN single point with electric field gradients (10 atoms, 2,250 k-points): 4.4 min on 4 vCPUs (Intel Xeon).", "Our DFT code, r²SCAN single point with electric field gradients on a coarser k-mesh as a check (10 atoms, 968 k-points): 1.8 min on 4 vCPUs (Intel Xeon).", "Our DFT code, r²SCAN single point (10 atoms, 486 k-points): 45 s on 4 vCPUs (AMD EPYC).", "Together these used 28 vCPU-minutes."]}}